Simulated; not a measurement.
{"formula": "AgNi2CoF8", "space_group": "Cmmm", "property": "lattice thermal conductivity", "of": {"temperature_K": 300}, "method": {"name": "the phonons' Boltzmann equation with three-phonon, four-phonon and isotope scattering but none by electrons or spins, and wave-like tunnelling between branches, on forces from r²SCAN+U", "program": "The DFT code, phono3py 4.13 and FourPhonon 1.3, with our own scripts for the force constants", "known_error": "In our test of r²SCAN near 300 K on 44 crystals that are bonded in three dimensions, it lay typically 13% above single crystals' measured values and 50% above polycrystals', and one in ten was off by a factor of 2. None of those was a metal or a magnet, or held hydrogen."}, "notes": ["The crystal is taken as perfectly ordered, and any mixing of its elements on one kind of site, as in a solid solution, would usually lower the conductivity, and greatly if their masses differ widely.", "The conductivity is a mean over directions, for the perfect lattice as it is at 0 K, whether or not that survives to this temperature.", "The force constants were fitted to the forces in 118 randomly displaced supercells, without the long-range forces of Born charges, which need a gap.", "The forces are those of the ferrimagnetic state that was calculated, at 0 K. Heat that the spins carry is left out, and so is their scattering of phonons. That scattering would lower the lattice's part, above all where the spins are disordered.", "The strongest bonds set the cubic forces' share, which says little of a loosely held atom.", "The carriers' medians are weighted by the heat that each mode carries, and that of the free path needn't be the product of the other two. These medians follow whichever modes still carry the heat, so more scattering can raise them.", "Branches are counted from the lowest at each wavevector.", "The phonons' mesh has 686 wavevectors, and a listed mode's share of the heat is that of all its equivalent wavevectors together. The modes nearest Γ also stand for the longer waves that the mesh misses, so their shares, and those of the lowest frequencies, depend on the mesh.", "Tunnelling between branches is in the conductivity, and is left out of the shares of the heat and of the medians.", "An element's sites are numbered in the order in which the structure lists them.", "The heat capacity and the diffusivity too are the vibrations' alone.", "The supercells' electrons are smeared by 0.2 eV, which weakens any anomaly that comes from the Fermi surface.", "Wavevectors q are in the reciprocal axes of the conventional cell.", "The remaining notes are on the crystal's structure and ground state.", "r²SCAN+U can choose the wrong magnetic order, or give one to a crystal that really has none."], "caution": "Some of these results are doubtful; see the notes after them.", "structure": {"cell": {"a": 6.67, "b": 6.694, "c": 6.491}, "sites": [["Ag", "2a", 0, 0, 0], ["Ni", "4l", 0, 0.5, 0.2586], ["Co", "2d", 0, 0, 0.5], ["F", "4g", 0.3169, 0, 0], ["F", "4h", 0.3048, 0, 0.5], ["F", "8n", 0, 0.2067, 0.2769]], "relaxed_in": "r²SCAN+U (U = 2.4 eV on Ni and 2.3 eV on Co)", "starting_structure": "a calculated one from the Alexandria database"}, "values": {"conductivity_W_per_m_K": 4.5, "conductivity_by_axis_W_per_m_K": {"a": 4.6, "b": 4.0, "c": 4.8}, "isotopically_pure_conductivity_W_per_m_K": 4.5, "conductivity_in_100_nm_grains_W_per_m_K": 3.9, "conductivity_by_axis_within_one_100_nm_grain_W_per_m_K": {"a": 3.9, "b": 3.5, "c": 4.2}, "frequency_below_which_heat_is_carried_in_100_nm_grains_cm-1": {"50%": 88, "90%": 219}, "percent_of_heat_by_the_lowest_three_branches_in_100_nm_grains": 52, "lattice_thermal_diffusivity_mm2_per_s": 1.5, "isochoric_heat_capacity_MJ_per_m3_K": 2.97, "heat_carriers": {"median_free_path_nm": 7.8, "median_speed_km_per_s": 2.5, "median_lifetime_ps": 3.4, "percent_of_heat_capacity_that_carries_half_the_heat": 3.0}, "frequency_below_which_heat_is_carried_cm-1": {"50%": 78, "90%": 205}, "percent_of_heat_by_frequency_cm-1": {"0 to 50": 28, "50 to 100": 36, "100 to 150": 15, "150 to 200": 10, "200 to 250": 5, "250 to 300": 2, "over 300": 4}, "percent_of_heat_by_branch": {"1": 19, "2": 24, "3": 15, "4": 4, "5": 6, "6": 5, "7 to 36": 27}, "modes_that_carry_the_most_heat": [{"branch": 3, "at": "q = (0, 0, 1/7)", "equivalent_wavevectors": 2, "frequency_cm-1": 45, "speed_km_per_s": 6.0, "lifetime_ps": 13, "percent_of_heat": 1.9}, {"branch": 2, "at": "q = (1/7, 0, 1/7)", "equivalent_wavevectors": 4, "frequency_cm-1": 35, "speed_km_per_s": 3.4, "lifetime_ps": 20, "percent_of_heat": 1.6}, {"branch": 2, "at": "q = (1/7, 1/7, 1/7)", "equivalent_wavevectors": 8, "frequency_cm-1": 44, "speed_km_per_s": 3.8, "lifetime_ps": 8.5, "percent_of_heat": 1.5}, {"branch": 2, "at": "q = (0, 0, 1/7)", "equivalent_wavevectors": 2, "frequency_cm-1": 17, "speed_km_per_s": 2.3, "lifetime_ps": 64, "percent_of_heat": 1.4}, {"branch": 3, "at": "q = (0, 1/7, 0)", "equivalent_wavevectors": 2, "frequency_cm-1": 45, "speed_km_per_s": 5.9, "lifetime_ps": 10, "percent_of_heat": 1.4}, {"branch": 2, "at": "q = (1/7, 0, 0)", "equivalent_wavevectors": 2, "frequency_cm-1": 16, "speed_km_per_s": 2.3, "lifetime_ps": 65, "percent_of_heat": 1.3}, {"branch": 1, "at": "q = (0, 1/7, 1/7)", "equivalent_wavevectors": 4, "frequency_cm-1": 20, "speed_km_per_s": 2.1, "lifetime_ps": 38, "percent_of_heat": 1.2}, {"branch": 2, "at": "q = (1/7, 1/7, 0)", "equivalent_wavevectors": 4, "frequency_cm-1": 42, "speed_km_per_s": 4.0, "lifetime_ps": 11, "percent_of_heat": 1.2}], "heat_capacity_weighted_anharmonic_linewidth_percent_of_frequency": 3.7, "cubic_forces_at_classical_thermal_displacements_percent_of_harmonic": 22, "four_phonon_percent_of_heat_carrying_phonons_scattering": 11, "tunnelling_percent_of_conductivity": 12}, "ground_state": {"method": "r²SCAN+U", "program": "dft", "energy_above_hull_meV_per_atom": 36, "magnetic_order": "ferrimagnetic"}, "notes_on_the_results": {"notes": ["In r²SCAN+U the crystal has no gap, or one of under 0.1 eV. Heat that electrons carry, which is most of a good metal's, is left out, and so is their scattering of phonons. In our test, InAs, InSb and black phosphorus, whose calculated gaps are under 0.1 eV, came within 13% of their measured conductivities. Cu, TiC and θ-TaN came within 15% of the lattice's part in published calculations that have that scattering, but W was 4 times as high. Al was about 2 to 3.5 times as high as published even without it. TiN, HfN, TaC and NbC, which were checked for their high values, were 4 to 9 times as high as published lattice parts.", "The conductivity would be 12% higher without four-phonon scattering, and 1% lower in the relaxation-time approximation.", "Our own correction for the longest sound waves, which phono3py's mesh samples poorly, gives 7% of the conductivity.", "The grains' walls are taken to scatter every phonon. The conductivity in grains includes 0.53 W/(m K) of tunnelling, which was calculated again with the walls' scattering added to the modes' widths. The values by axis within one grain include tunnelling.", "Tunnelling isn't calculated again for the mean values without four-phonon scattering and with one isotope of each element, but is held at 0.53 W/(m K).", "By the fitted force constants, the lowest optical mode at Γ is 49 cm⁻¹, with 100% of its kinetic energy on F (55% on F3 and 23% on F1); and the lowest mode of the waves that double the cell, at q = (0, 0, 1/2), is 49 cm⁻¹, moving the atoms mostly along b, with 43% of its kinetic energy on F (26% on F3 and 17% on F2), 29% on Co and 27% on Ni. A mode can be low because its atoms are heavy, so these shares needn't show which atom is held most loosely.", "A separate calculation of its harmonic spectrum, by frozen waves, found no imaginary mode at its own wavevectors.", "The remaining notes are on the crystal's structure and ground state.", "The crystal has moments on Ag, which has no U, and in our tests on such compounds so narrow a gap in r²SCAN+U was typically a seventh of HSE06's."]}, "run_times": {"this_property": ["Drawing of randomly displaced supercells: 2 s on 4 vCPUs (AMD EPYC).", "r²SCAN+U single point, 122 runs (spin-polarised): from 48 s (48 atoms, 24 k-points) to 6.4 min (60 atoms, 80 k-points) on 16 vCPUs (AMD EPYC), summing to 4.6 h.", "phono3py and FourPhonon, phonon Boltzmann transport with three-phonon scattering and randomly sampled four-phonon processes, after a fit of force constants to given forces (12 atoms, 686 three-phonon q-points): 6.3 min on 16 vCPUs (AMD EPYC).", "Together these used 76 vCPU-hours."]}}